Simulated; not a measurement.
{"series": "elimination from an adsorbed fragment, as the site's atoms change (reaction: SnH₃* + H* → SnH₂* + H₂(g); crystal: Si; face: (001)-2×1; cover of the other sites: H; site: the two atoms of one dimer)", "what_changes": "the site's atoms", "about": "These values are gathered from the members' own records, and the series may have further members that aren't given here. A pair of members is compared in the methods that have both. The methods disagree on it if two put it in opposite orders, each by more than any stated margin, and it's otherwise too close to tell if one is within that margin. Signs are counted likewise. A percentage is null where the mean size is within the margin. Agreement between methods doesn't show that they're right.", "quantities": [{"quantity": "the barrier from the lowest earlier minimum on the surface to the saddle, in eV", "methods_and_checks": [{"for": ["at the two atoms of one dimer (Ge–SnH₃ and Ge–H)"], "about": "Plane-wave PAW DFT on slabs in VASP 6.6.1, with no zero-point terms. A learned potential proposed the structures, r²SCAN+rVV10 converged them, and any other method is a single point on those. This sort of step hasn't been checked against measurements. Where 17 of our saddles' energies from the gas were set against experiments, mostly for small molecules on silicon and metals, r²SCAN+rVV10 was off by 0.38 eV on average (70% of their mean size), and too low in 16. On the same structures the error was 0.30 eV (55%) in rev-vdW-DF2, 0.28 eV (51%) in RPBE. These checks, and any counts of repeated searches, are from calculations in our DFT code, another code. On our DFT code's structures for 81 cases, VASP's barriers and energies differed from that code's by a mean 0.016 eV in r²SCAN+rVV10 (1.4% of their mean size), by 0.009 eV or less in HSE06-D3(BJ) and RPBE (under 1%), and by 0.031 eV in rev-vdW-DF2 (3%). In the 38 quickest of 64 cases that were repeated whole, r²SCAN+rVV10's values differed by a median 0.013 eV (1%). But three of those searches ended with another path or site, and had values up to fourfold, or 1.5 eV, apart. RPBE has no dispersion term, so can put a state that dispersion binds, as it does a large adsorbed molecule, far too high. The methods' agreement is therefore also counted without it. A value “on a cluster” is a hybrid's on the slab, corrected to the named method on a cluster that is cut from it, and so isn't independent of that hybrid's."}, {"for": ["at the two atoms of one dimer (Si–SnH₃ and Si–H)"], "about": "Plane-wave PAW DFT on slabs in VASP 6.6.1, with no zero-point terms. A learned potential proposed the structures, r²SCAN+rVV10 converged them, and any other method is a single point on those. This sort of step hasn't been checked against measurements. Where 17 of our saddles' energies from the gas were set against experiments, mostly for small molecules on silicon and metals, r²SCAN+rVV10 was off by 0.38 eV on average (70% of their mean size), and too low in 16. On the same structures the error was 0.30 eV (55%) in rev-vdW-DF2, 0.28 eV (51%) in RPBE. These checks, and any counts of repeated searches, are from calculations in our DFT code, another code. On our DFT code's structures for 81 cases, VASP's barriers and energies differed from that code's by a mean 0.016 eV in r²SCAN+rVV10 (1.4% of their mean size), by 0.009 eV or less in HSE06-D3(BJ) and RPBE (under 1%), and by 0.031 eV in rev-vdW-DF2 (3%). In the 38 quickest of 64 cases that were repeated whole, r²SCAN+rVV10's values differed by a median 0.013 eV (1%). But three of those searches ended with another path or site, and had values up to fourfold, or 1.5 eV, apart. RPBE has no dispersion term, so can put a state that dispersion binds, as it does a large adsorbed molecule, far too high. The methods' agreement is therefore also counted without it."}], "members": [{"member": "at the two atoms of one dimer (Ge–SnH₃ and Ge–H)", "note": "Its own record lists a doubt. Its largest rise ends at a product far above its lowest.", "r²SCAN+rVV10": 1.72, "CCSD(T) on a cluster": 1.88, "HSE06-D3(BJ)": 1.7, "rev-vdW-DF2": 1.41, "RPBE": 1.44, "ωB97M-V on a cluster": 1.9}, {"member": "at the two atoms of one dimer (Si–SnH₃ and Si–H)", "note": "Its own record lists a doubt.", "r²SCAN+rVV10": 2.08, "HSE06-D3(BJ)": 2.08, "rev-vdW-DF2": 1.89, "RPBE": 1.93}], "agreement": {"margin": 0.03, "all methods but CCSD(T) on a cluster and RPBE and ωB97M-V on a cluster": {"on_each_member's_sign": {"agree": 2, "disagree": 0}, "on_each_pair's_order": {"agree": 1, "disagree": 0}}, "all methods": {"on_each_member's_sign": {"agree": 2, "disagree": 0}, "on_each_pair's_order": {"agree": 1, "disagree": 0}}, "HSE06-D3(BJ) against r²SCAN+rVV10": {"on_each_member's_sign": {"agree": 2, "disagree": 0}, "on_each_pair's_order": {"agree": 1, "disagree": 0}, "mean_difference": -0.01, "mean_absolute_difference_as_percent_of_the_mean_size": 0.5, "mean_absolute_difference_in_changes_between_members_as_percent_of_their_mean_size": 5.6}, "rev-vdW-DF2 against r²SCAN+rVV10": {"on_each_member's_sign": {"agree": 2, "disagree": 0}, "on_each_pair's_order": {"agree": 1, "disagree": 0}, "mean_difference": -0.25, "mean_absolute_difference_as_percent_of_the_mean_size": 13.2, "mean_absolute_difference_in_changes_between_members_as_percent_of_their_mean_size": 33.3}, "RPBE against r²SCAN+rVV10": {"on_each_member's_sign": {"agree": 2, "disagree": 0}, "on_each_pair's_order": {"agree": 1, "disagree": 0}, "mean_difference": -0.215, "mean_absolute_difference_as_percent_of_the_mean_size": 11.3, "mean_absolute_difference_in_changes_between_members_as_percent_of_their_mean_size": 36.1}}}, {"quantity": "the largest rise on the whole way from the reactants to the products, any desorption included, in eV", "methods_and_checks": [{"for": ["at the two atoms of one dimer (Ge–SnH₃ and Ge–H)"], "about": "Plane-wave PAW DFT on slabs in VASP 6.6.1, with no zero-point terms. A learned potential proposed the structures, r²SCAN+rVV10 converged them, and any other method is a single point on those. This sort of step hasn't been checked against measurements. Where 17 of our saddles' energies from the gas were set against experiments, mostly for small molecules on silicon and metals, r²SCAN+rVV10 was off by 0.38 eV on average (70% of their mean size), and too low in 16. On the same structures the error was 0.30 eV (55%) in rev-vdW-DF2, 0.28 eV (51%) in RPBE. These checks, and any counts of repeated searches, are from calculations in our DFT code, another code. On our DFT code's structures for 81 cases, VASP's barriers and energies differed from that code's by a mean 0.016 eV in r²SCAN+rVV10 (1.4% of their mean size), by 0.009 eV or less in HSE06-D3(BJ) and RPBE (under 1%), and by 0.031 eV in rev-vdW-DF2 (3%). In the 38 quickest of 64 cases that were repeated whole, r²SCAN+rVV10's values differed by a median 0.013 eV (1%). But three of those searches ended with another path or site, and had values up to fourfold, or 1.5 eV, apart. RPBE has no dispersion term, so can put a state that dispersion binds, as it does a large adsorbed molecule, far too high. The methods' agreement is therefore also counted without it. A value “on a cluster” is a hybrid's on the slab, corrected to the named method on a cluster that is cut from it, and so isn't independent of that hybrid's."}, {"for": ["at the two atoms of one dimer (Si–SnH₃ and Si–H)"], "about": "Plane-wave PAW DFT on slabs in VASP 6.6.1, with no zero-point terms. A learned potential proposed the structures, r²SCAN+rVV10 converged them, and any other method is a single point on those. This sort of step hasn't been checked against measurements. Where 17 of our saddles' energies from the gas were set against experiments, mostly for small molecules on silicon and metals, r²SCAN+rVV10 was off by 0.38 eV on average (70% of their mean size), and too low in 16. On the same structures the error was 0.30 eV (55%) in rev-vdW-DF2, 0.28 eV (51%) in RPBE. These checks, and any counts of repeated searches, are from calculations in our DFT code, another code. On our DFT code's structures for 81 cases, VASP's barriers and energies differed from that code's by a mean 0.016 eV in r²SCAN+rVV10 (1.4% of their mean size), by 0.009 eV or less in HSE06-D3(BJ) and RPBE (under 1%), and by 0.031 eV in rev-vdW-DF2 (3%). In the 38 quickest of 64 cases that were repeated whole, r²SCAN+rVV10's values differed by a median 0.013 eV (1%). But three of those searches ended with another path or site, and had values up to fourfold, or 1.5 eV, apart. RPBE has no dispersion term, so can put a state that dispersion binds, as it does a large adsorbed molecule, far too high. The methods' agreement is therefore also counted without it."}], "members": [{"member": "at the two atoms of one dimer (Ge–SnH₃ and Ge–H)", "note": "Its own record lists a doubt. Its largest rise ends at a product far above its lowest.", "r²SCAN+rVV10": 1.77, "CCSD(T) on a cluster": 1.88, "HSE06-D3(BJ)": 1.78, "rev-vdW-DF2": 1.41, "RPBE": 1.44, "ωB97M-V on a cluster": 1.9}, {"member": "at the two atoms of one dimer (Si–SnH₃ and Si–H)", "note": "Its own record lists a doubt.", "r²SCAN+rVV10": 2.08, "HSE06-D3(BJ)": 2.08, "rev-vdW-DF2": 1.96, "RPBE": 1.93}], "agreement": {"margin": 0.03, "all methods but CCSD(T) on a cluster and RPBE and ωB97M-V on a cluster": {"on_each_member's_sign": {"agree": 2, "disagree": 0}, "on_each_pair's_order": {"agree": 1, "disagree": 0}}, "all methods": {"on_each_member's_sign": {"agree": 2, "disagree": 0}, "on_each_pair's_order": {"agree": 1, "disagree": 0}}, "HSE06-D3(BJ) against r²SCAN+rVV10": {"on_each_member's_sign": {"agree": 2, "disagree": 0}, "on_each_pair's_order": {"agree": 1, "disagree": 0}, "mean_difference": 0.005, "mean_absolute_difference_as_percent_of_the_mean_size": 0.3, "mean_absolute_difference_in_changes_between_members_as_percent_of_their_mean_size": 3.2}, "rev-vdW-DF2 against r²SCAN+rVV10": {"on_each_member's_sign": {"agree": 2, "disagree": 0}, "on_each_pair's_order": {"agree": 1, "disagree": 0}, "mean_difference": -0.24, "mean_absolute_difference_as_percent_of_the_mean_size": 12.5, "mean_absolute_difference_in_changes_between_members_as_percent_of_their_mean_size": 77.4}, "RPBE against r²SCAN+rVV10": {"on_each_member's_sign": {"agree": 2, "disagree": 0}, "on_each_pair's_order": {"agree": 1, "disagree": 0}, "mean_difference": -0.24, "mean_absolute_difference_as_percent_of_the_mean_size": 12.5, "mean_absolute_difference_in_changes_between_members_as_percent_of_their_mean_size": 58.1}}}, {"quantity": "the reaction energy, in eV", "methods_and_checks": [{"for": ["at the two atoms of one dimer (Ge–SnH₃ and Ge–H)"], "about": "Plane-wave PAW DFT on slabs in VASP 6.6.1, with no zero-point terms. A learned potential proposed the structures, r²SCAN+rVV10 converged them, and any other method is a single point on those. This sort of step hasn't been checked against measurements. Where 17 of our saddles' energies from the gas were set against experiments, mostly for small molecules on silicon and metals, r²SCAN+rVV10 was off by 0.38 eV on average (70% of their mean size), and too low in 16. On the same structures the error was 0.30 eV (55%) in rev-vdW-DF2, 0.28 eV (51%) in RPBE. These checks, and any counts of repeated searches, are from calculations in our DFT code, another code. On our DFT code's structures for 81 cases, VASP's barriers and energies differed from that code's by a mean 0.016 eV in r²SCAN+rVV10 (1.4% of their mean size), by 0.009 eV or less in HSE06-D3(BJ) and RPBE (under 1%), and by 0.031 eV in rev-vdW-DF2 (3%). In the 38 quickest of 64 cases that were repeated whole, r²SCAN+rVV10's values differed by a median 0.013 eV (1%). But three of those searches ended with another path or site, and had values up to fourfold, or 1.5 eV, apart. RPBE has no dispersion term, so can put a state that dispersion binds, as it does a large adsorbed molecule, far too high. The methods' agreement is therefore also counted without it. A value “on a cluster” is a hybrid's on the slab, corrected to the named method on a cluster that is cut from it, and so isn't independent of that hybrid's."}, {"for": ["at the two atoms of one dimer (Si–SnH₃ and Si–H)"], "about": "Plane-wave PAW DFT on slabs in VASP 6.6.1, with no zero-point terms. A learned potential proposed the structures, r²SCAN+rVV10 converged them, and any other method is a single point on those. This sort of step hasn't been checked against measurements. Where 17 of our saddles' energies from the gas were set against experiments, mostly for small molecules on silicon and metals, r²SCAN+rVV10 was off by 0.38 eV on average (70% of their mean size), and too low in 16. On the same structures the error was 0.30 eV (55%) in rev-vdW-DF2, 0.28 eV (51%) in RPBE. These checks, and any counts of repeated searches, are from calculations in our DFT code, another code. On our DFT code's structures for 81 cases, VASP's barriers and energies differed from that code's by a mean 0.016 eV in r²SCAN+rVV10 (1.4% of their mean size), by 0.009 eV or less in HSE06-D3(BJ) and RPBE (under 1%), and by 0.031 eV in rev-vdW-DF2 (3%). In the 38 quickest of 64 cases that were repeated whole, r²SCAN+rVV10's values differed by a median 0.013 eV (1%). But three of those searches ended with another path or site, and had values up to fourfold, or 1.5 eV, apart. RPBE has no dispersion term, so can put a state that dispersion binds, as it does a large adsorbed molecule, far too high. The methods' agreement is therefore also counted without it."}], "members": [{"member": "at the two atoms of one dimer (Ge–SnH₃ and Ge–H)", "note": "Its own record lists a doubt. Its largest rise ends at a product far above its lowest.", "r²SCAN+rVV10": 0.84, "HSE06-D3(BJ)": 0.94, "rev-vdW-DF2": 0.73, "RPBE": 0.69}, {"member": "at the two atoms of one dimer (Si–SnH₃ and Si–H)", "note": "Its own record lists a doubt.", "r²SCAN+rVV10": 1.06, "HSE06-D3(BJ)": 1.13, "rev-vdW-DF2": 0.97, "RPBE": 0.9}], "agreement": {"margin": 0.03, "all methods but RPBE": {"on_each_member's_sign": {"agree": 2, "disagree": 0}, "on_each_pair's_order": {"agree": 1, "disagree": 0}}, "all methods": {"on_each_member's_sign": {"agree": 2, "disagree": 0}, "on_each_pair's_order": {"agree": 1, "disagree": 0}}, "HSE06-D3(BJ) against r²SCAN+rVV10": {"on_each_member's_sign": {"agree": 2, "disagree": 0}, "on_each_pair's_order": {"agree": 1, "disagree": 0}, "mean_difference": 0.085, "mean_absolute_difference_as_percent_of_the_mean_size": 8.9, "mean_absolute_difference_in_changes_between_members_as_percent_of_their_mean_size": 13.6}, "rev-vdW-DF2 against r²SCAN+rVV10": {"on_each_member's_sign": {"agree": 2, "disagree": 0}, "on_each_pair's_order": {"agree": 1, "disagree": 0}, "mean_difference": -0.1, "mean_absolute_difference_as_percent_of_the_mean_size": 10.5, "mean_absolute_difference_in_changes_between_members_as_percent_of_their_mean_size": 9.1}, "RPBE against r²SCAN+rVV10": {"on_each_member's_sign": {"agree": 2, "disagree": 0}, "on_each_pair's_order": {"agree": 1, "disagree": 0}, "mean_difference": -0.155, "mean_absolute_difference_as_percent_of_the_mean_size": 16.3, "mean_absolute_difference_in_changes_between_members_as_percent_of_their_mean_size": 4.5}}}]}